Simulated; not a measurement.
{"material": "Ir(111) on Ga₂O₃(010) (β-gallia structure)", "family": "metal films on oxides and halides", "design": {"metal": "Ir(111)", "substrate": "Ga2O3(010)"}, "interface": "Ir(111) on Ga₂O₃(010) (β-gallia structure)", "metal_structure": "fcc", "model": "A clean film on a clean face, at 0 K. It is strained to a common cell with at least six of its atoms to a layer, and never to a smaller one or a multiple of that, even where the two lattices match, so it usually meets the face at many different sites. The work of adhesion is the work to part them, or twice the metal's surface energy if that is less. The contact angle follows from it by the Young–Dupré equation.", "method": "r²SCAN+rVV10 with PAW at 450 eV, in the DFT code. The learned potential PET-MAD searched for the face's reconstruction and the film's placing, and DFT relaxed the lowest that it found, with the ceramic's lower half held and the film's outer layers rigid. There is no dipole correction. Each material's crystal and surface energy, and an insulator's band edges, were calculated once beforehand, and aren't among this design's timed runs.", "check_against_measurements": {"summary": "The work of adhesion was compared with published wetting, mostly read at second hand (Harding 1970, Ogino 1973, Li 1992, Gladkikh 2015, and others). Nearly all is of liquid drops, whose works were divided by 0.78, the median ratio of the liquids' measured tensions to the calculated surface energies. On 46 pairs, changes were 0.73 J/m² off, against 0.84 for predicting none, but changes of substrate alone were no better than predicting none, and Fe, Co and Ni on silica came out about 1 J/m² too low. So the least change is supported only for a change of metal. A single contact angle, fitted to all pairs, does better, at 0.60. Pairs that reacted in the laboratory were left out, though some are allowed here, such as Ti on MgO. The angle was not scored, and the height and the barrier are unchecked. Three pairs that were found later, on Y₂O₃ and BaTiO₃, were missed by 0.4 to 0.6 J/m², and leave those figures nearly as they are. Only 16 of the listed crystals were compared, so the rest are unchecked, as are films of Sb, Bi and compounds.", "properties": {"work of adhesion": {"bar": "missed, with an error in a change of 0.73 J/m² where at most 0.45 was allowed, and 73% of signs right where 80% were needed", "least_change_taken_as_resolved": "0.8 J/m²"}}, "failed": {"a work of adhesion's change between two substrates": "an error in a change of 0.68 J/m², against a bar of 0.45 and 0.60 for predicting no change"}}, "known_limit": "The work to part is the strained film's, while the metal's surface energy is the unstrained one. The contact angle, the cap on the work of adhesion and any interface energy therefore mix the two, and may be biased where the strain changes the film's area by over 5%, as it does in this cell. The size of that bias wasn't calculated.", "work_of_adhesion_J_per_m2": 2.12, "work_to_part_J_per_m2": 2.12, "work_to_part_before_sides_relax_J_per_m2": 3.09, "work_to_part_by_PET_MAD_J_per_m2": 1.65, "contact_angle_degrees": 106, "metal_surface_energy_J_per_m2": 2.91, "ceramic_surface_energy_mean_of_both_faces_J_per_m2": 2.01, "first_layer_above_highest_ceramic_atom_angstrom": 2.04, "first_layer_to_nearest_ceramic_atom": {"Ir–Ga": {"least_angstrom": 2.38, "mean_angstrom": 2.76}, "Ir–O": {"least_angstrom": 2.09, "mean_angstrom": 2.51}}, "area_angstrom2": 137.4, "film_principal_strains": [0.0685, 0.01], "angle_as_laid_between_film_shortest_in_plane_bond_and_face_shortest_repeat_degrees": 0.0, "k_mesh": [4, 1, 1], "electron_barrier_with_HSE06_edges_eV": 1.39, "ceramic_HSE06_gap_on_its_mesh_eV": 4.26, "barrier_range_over_the_middle_atoms_eV": 0.8, "barrier_definition": "The bulk's HSE06 conduction edge, lined up on the electrostatic potential at the slab's middle atoms, less the slab's r²SCAN+rVV10 Fermi level. The range is the span of those atoms' line-ups. That span is between single sites of a thin, relaxed slab, and isn't the mean's error. In 101 test designs the innermost atoms alone moved the mean by at most about 0.25 eV.", "bulk_HSE06_and_r2SCAN_edges_seconds_on_16_CPUs": 66, "structure_relaxed_by_PET_MAD": {"cell_angstrom": [[-1.368, 5.63, 0.0], [-23.037, -5.63, 0.0], [0.0, 0.0, 27.363]], "elements": ["Ga", "Ga", "Ga", "Ga", "Ga", "Ga", "Ga", "Ga", "O", "O", "O", "O", "O", "O", "O", "O", "O", "O", "O", "O", "Ga", "Ga", "Ga", "Ga", "Ga", "Ga", "Ga", "Ga", "O", "O", "O", "O", "O", "O", "O", "O", "O", "O", "O", "O", "Ga", "Ga", "Ga", "Ga", "Ga", "Ga", "Ga", "Ga", "O", "O", "O", "O", "O", "O", "O", "O", "O", "O", "O", "O", "Ga", "Ga", "Ga", "Ga", "Ga", "Ga", "Ga", "Ga", "O", "O", "O", "O", "O", "O", "O", "O", "O", "O", "O", "O", "Ga", "Ga", "Ga", "Ga", "Ga", "Ga", "Ga", "Ga", "O", "O", "O", "O", "O", "O", "O", "O", "O", "O", "O", "O", "Ga", "Ga", "Ga", "Ga", "Ga", "Ga", "Ga", "Ga", "O", "O", "O", "O", "O", "O", "O", "O", "O", "O", "O", "O", "Ir", "Ir", "Ir", "Ir", "Ir", "Ir", "Ir", "Ir", "Ir", "Ir", "Ir", "Ir", "Ir", "Ir", "Ir", "Ir", "Ir", "Ir", "Ir", "Ir", "Ir", "Ir", "Ir", "Ir", "Ir", "Ir", "Ir", "Ir", "Ir", "Ir", "Ir", "Ir", "Ir", "Ir", "Ir", "Ir", "Ir", "Ir", "Ir", "Ir", "Ir", "Ir", "Ir", "Ir", "Ir", "Ir", "Ir", "Ir", "Ir", "Ir", "Ir", "Ir", "Ir", "Ir", "Ir", "Ir", "Ir", "Ir", "Ir", "Ir", "Ir", "Ir", "Ir", "Ir", "Ir", "Ir", "Ir", "Ir", "Ir", "Ir", "Ir", "Ir", "Ir", "Ir", "Ir", "Ir", "Ir", "Ir", "Ir", "Ir"], "positions_angstrom": [[-5.7, 4.509, 5.843], [-16.534, -1.121, 5.843], [-7.867, 1.117, 5.842], [-18.702, -4.513, 5.842], [-2.08, 0.945, 5.85], [-14.282, 0.945, 5.85], [-10.122, -0.947, 5.85], [-22.324, -0.947, 5.85], [-4.823, 3.044, 5.566], [-15.657, -2.587, 5.566], [-8.747, 2.581, 5.566], [-19.581, -3.049, 5.566], [-24.006, -1.414, 5.524], [-11.804, -1.414, 5.524], [-12.6, 1.412, 5.524], [-0.398, 1.412, 5.524], [-8.323, -0.578, 5.501], [-20.525, -0.578, 5.501], [-3.879, 0.574, 5.5], [-16.081, 0.574, 5.5], [-11.604, 1.645, 7.02], [-22.439, -3.985, 7.02], [-1.965, 3.984, 7.02], [-12.8, -1.646, 7.02], [-8.916, 3.665, 7.067], [-19.751, -1.966, 7.067], [-4.653, 1.963, 7.068], [-15.488, -3.667, 7.068], [-10.246, 0.399, 7.186], [-22.448, 0.399, 7.186], [-1.957, -0.401, 7.186], [-14.159, -0.401, 7.186], [-6.508, 1.296, 7.074], [-18.71, 1.296, 7.074], [-5.693, -1.298, 7.073], [-17.896, -1.298, 7.073], [-2.647, 2.23, 7.177], [-14.849, 2.23, 7.177], [-9.554, -2.232, 7.177], [-21.756, -2.232, 7.177], [-4.714, -1.15, 8.649], [-16.916, -1.15, 8.649], [-7.489, 1.15, 8.649], [-19.691, 1.15, 8.649], [-2.152, 0.874, 8.649], [-14.354, 0.874, 8.649], [-10.05, -0.874, 8.649], [-22.253, -0.874, 8.649], [-4.843, 3.133, 8.649], [-15.678, -2.498, 8.649], [-8.727, 2.498, 8.649], [-19.561, -3.133, 8.649], [-1.057, 4.171, 8.649], [-11.892, -1.46, 8.649], [-12.513, 1.46, 8.649], [-23.347, -4.171, 8.649], [-8.061, -0.622, 8.649], [-20.263, -0.622, 8.649], [-4.141, 0.622, 8.649], [-16.343, 0.622, 8.649], [-11.51, 1.745, 10.156], [-22.331, -4.062, 10.183], [-2.081, 3.892, 10.132], [-12.913, -1.621, 10.157], [-8.953, 3.717, 10.11], [-19.731, -2.001, 10.162], [-4.639, 1.913, 10.086], [-15.5, -3.693, 10.086], [-10.27, 0.39, 10.2], [-22.438, 0.228, 10.239], [-1.952, -0.387, 10.155], [-14.167, -0.284, 10.183], [-6.509, 1.376, 10.204], [-18.694, 1.31, 10.188], [-5.747, -1.32, 10.168], [-17.924, -1.331, 10.19], [-2.65, 2.136, 10.166], [-14.863, 2.241, 10.165], [-9.538, -2.128, 10.202], [-21.711, -2.293, 10.235], [-4.742, -1.186, 11.725], [-16.902, -1.081, 11.73], [-7.47, 1.313, 11.799], [-19.619, 1.013, 11.778], [-2.16, 0.656, 11.732], [-14.409, 0.966, 11.647], [-10.12, -0.587, 11.833], [-22.214, -1.058, 11.726], [-4.85, 3.139, 11.566], [-15.698, -2.427, 11.526], [-8.667, 2.694, 11.711], [-19.439, -3.25, 11.686], [-1.03, 4.037, 11.662], [-11.941, -1.294, 11.718], [-12.612, 1.587, 11.666], [-23.379, -4.351, 11.713], [-8.114, -0.408, 11.812], [-20.196, -0.758, 11.76], [-4.15, 0.572, 11.606], [-16.367, 0.69, 11.612], [-11.786, 1.985, 13.26], [-22.405, -4.296, 13.272], [-1.973, 3.755, 13.197], [-13.014, -1.375, 13.204], [-8.908, 3.922, 13.13], [-19.635, -2.098, 13.154], [-4.615, 1.894, 12.946], [-15.545, -3.578, 12.961], [-10.343, 0.811, 13.196], [-22.384, 0.096, 13.244], [-2.108, -0.777, 13.14], [-14.48, -0.22, 13.167], [-6.441, 1.765, 13.274], [-18.462, 1.058, 13.231], [-5.721, -0.962, 13.254], [-17.673, -1.741, 13.265], [-2.724, 1.976, 13.148], [-15.078, 2.495, 13.167], [-9.613, -1.919, 13.216], [-21.605, -2.58, 13.193], [-3.821, 4.502, 15.248], [-4.487, 7.146, 15.283], [-6.514, 5.026, 15.266], [-8.492, 3.131, 15.443], [-7.252, 7.88, 15.306], [-9.117, 5.918, 15.419], [-11.079, 4.003, 15.349], [-13.013, 2.002, 15.393], [-11.68, 6.639, 15.314], [-13.719, 4.809, 15.448], [-15.62, 2.762, 15.3], [-17.776, 0.954, 15.304], [-16.3, 5.649, 15.25], [-18.406, 3.815, 15.266], [-20.36, 1.826, 15.403], [-22.25, -0.168, 15.325], [-21.006, 4.605, 15.434], [-22.979, 2.794, 15.348], [-1.874, 6.343, 15.391], [-2.577, 9.132, 15.451], [-2.315, 4.684, 17.528], [-2.982, 7.518, 17.547], [-4.964, 5.549, 17.414], [-6.867, 3.54, 17.516], [-5.65, 8.377, 17.399], [-7.545, 6.336, 17.507], [-9.552, 4.377, 17.527], [-11.486, 2.382, 17.502], [-10.246, 7.176, 17.535], [-12.155, 5.212, 17.532], [-14.151, 3.257, 17.548], [-16.127, 1.23, 17.42], [-14.844, 6.061, 17.526], [-16.795, 4.082, 17.399], [-18.74, 2.187, 17.501], [-20.753, 0.198, 17.531], [-19.414, 4.972, 17.521], [-21.415, 2.995, 17.526], [-23.365, 1.05, 17.497], [-24.043, 3.9, 17.536], [-0.728, 5.061, 19.65], [-1.412, 7.876, 19.65], [-3.373, 5.906, 19.65], [-5.335, 3.935, 19.65], [-4.057, 8.721, 19.65], [-6.019, 6.75, 19.65], [-7.98, 4.779, 19.65], [-9.942, 2.809, 19.65], [-8.664, 7.595, 19.65], [-10.626, 5.624, 19.65], [-12.588, 3.653, 19.65], [-14.55, 1.683, 19.65], [-13.272, 6.468, 19.65], [-15.233, 4.498, 19.65], [-17.195, 2.527, 19.65], [-19.157, 0.557, 19.65], [-17.879, 5.342, 19.65], [-19.841, 3.372, 19.65], [-21.802, 1.401, 19.65], [-22.486, 4.216, 19.65], [-3.799, 4.31, 21.863], [-4.483, 7.125, 21.863], [-6.445, 5.155, 21.863], [-8.406, 3.184, 21.863], [-7.129, 7.97, 21.863], [-9.09, 5.999, 21.863], [-11.052, 4.029, 21.863], [-13.014, 2.058, 21.863], [-11.736, 6.844, 21.863], [-13.698, 4.873, 21.863], [-15.659, 2.903, 21.863], [-17.621, 0.932, 21.863], [-16.343, 5.718, 21.863], [-18.305, 3.747, 21.863], [-20.267, 1.776, 21.863], [-22.228, -0.194, 21.863], [-20.951, 4.592, 21.863], [-22.912, 2.621, 21.863], [-1.838, 6.281, 21.863], [-2.521, 9.096, 21.863]]}, "structure_relaxed_by_DFT": {"cell_angstrom": [[-1.368, 5.63, 0.0], [-23.037, -5.63, 0.0], [0.0, 0.0, 27.363]], "elements": ["Ga", "Ga", "Ga", "Ga", "Ga", "Ga", "Ga", "Ga", "O", "O", "O", "O", "O", "O", "O", "O", "O", "O", "O", "O", "Ga", "Ga", "Ga", "Ga", "Ga", "Ga", "Ga", "Ga", "O", "O", "O", "O", "O", "O", "O", "O", "O", "O", "O", "O", "Ga", "Ga", "Ga", "Ga", "Ga", "Ga", "Ga", "Ga", "O", "O", "O", "O", "O", "O", "O", "O", "O", "O", "O", "O", "Ga", "Ga", "Ga", "Ga", "Ga", "Ga", "Ga", "Ga", "O", "O", "O", "O", "O", "O", "O", "O", "O", "O", "O", "O", "Ga", "Ga", "Ga", "Ga", "Ga", "Ga", "Ga", "Ga", "O", "O", "O", "O", "O", "O", "O", "O", "O", "O", "O", "O", "Ga", "Ga", "Ga", "Ga", "Ga", "Ga", "Ga", "Ga", "O", "O", "O", "O", "O", "O", "O", "O", "O", "O", "O", "O", "Ir", "Ir", "Ir", "Ir", "Ir", "Ir", "Ir", "Ir", "Ir", "Ir", "Ir", "Ir", "Ir", "Ir", "Ir", "Ir", "Ir", "Ir", "Ir", "Ir", "Ir", "Ir", "Ir", "Ir", "Ir", "Ir", "Ir", "Ir", "Ir", "Ir", "Ir", "Ir", "Ir", "Ir", "Ir", "Ir", "Ir", "Ir", "Ir", "Ir", "Ir", "Ir", "Ir", "Ir", "Ir", "Ir", "Ir", "Ir", "Ir", "Ir", "Ir", "Ir", "Ir", "Ir", "Ir", "Ir", "Ir", "Ir", "Ir", "Ir", "Ir", "Ir", "Ir", "Ir", "Ir", "Ir", "Ir", "Ir", "Ir", "Ir", "Ir", "Ir", "Ir", "Ir", "Ir", "Ir", "Ir", "Ir", "Ir", "Ir"], "positions_angstrom": [[-5.7, 4.509, 5.843], [-16.534, -1.121, 5.843], [-7.867, 1.117, 5.842], [-18.702, -4.513, 5.842], [-2.08, 0.945, 5.85], [-14.282, 0.945, 5.85], [-10.122, -0.947, 5.85], [-22.324, -0.947, 5.85], [-4.823, 3.044, 5.566], [-15.657, -2.587, 5.566], [-8.747, 2.581, 5.566], [-19.581, -3.049, 5.566], [-24.006, -1.414, 5.524], [-11.804, -1.414, 5.524], [-12.6, 1.412, 5.524], [-0.398, 1.412, 5.524], [-8.323, -0.578, 5.501], [-20.525, -0.578, 5.501], [-3.879, 0.574, 5.5], [-16.081, 0.574, 5.5], [-11.604, 1.645, 7.02], [-22.439, -3.985, 7.02], [-1.965, 3.984, 7.02], [-12.8, -1.646, 7.02], [-8.916, 3.665, 7.067], [-19.751, -1.966, 7.067], [-4.653, 1.963, 7.068], [-15.488, -3.667, 7.068], [-10.246, 0.399, 7.186], [-22.448, 0.399, 7.186], [-1.957, -0.401, 7.186], [-14.159, -0.401, 7.186], [-6.508, 1.296, 7.074], [-18.71, 1.296, 7.074], [-5.693, -1.298, 7.073], [-17.896, -1.298, 7.073], [-2.647, 2.23, 7.177], [-14.849, 2.23, 7.177], [-9.554, -2.232, 7.177], [-21.756, -2.232, 7.177], [-4.714, -1.15, 8.649], [-16.916, -1.15, 8.649], [-7.489, 1.15, 8.649], [-19.691, 1.15, 8.649], [-2.152, 0.874, 8.649], [-14.354, 0.874, 8.649], [-10.05, -0.874, 8.649], [-22.253, -0.874, 8.649], [-4.843, 3.133, 8.649], [-15.678, -2.498, 8.649], [-8.727, 2.498, 8.649], [-19.561, -3.133, 8.649], [-1.057, 4.171, 8.649], [-11.892, -1.46, 8.649], [-12.513, 1.46, 8.649], [-23.347, -4.171, 8.649], [-8.061, -0.622, 8.649], [-20.263, -0.622, 8.649], [-4.141, 0.622, 8.649], [-16.343, 0.622, 8.649], [-11.512, 1.744, 10.156], [-22.327, -4.062, 10.181], [-2.085, 3.892, 10.131], [-12.923, -1.616, 10.153], [-8.959, 3.73, 10.117], [-19.73, -1.999, 10.164], [-4.634, 1.904, 10.091], [-15.499, -3.688, 10.091], [-10.27, 0.392, 10.178], [-22.442, 0.224, 10.226], [-1.96, -0.395, 10.136], [-14.174, -0.277, 10.174], [-6.504, 1.372, 10.183], [-18.693, 1.318, 10.172], [-5.744, -1.328, 10.155], [-17.923, -1.331, 10.177], [-2.65, 2.136, 10.143], [-14.861, 2.244, 10.136], [-9.545, -2.13, 10.175], [-21.715, -2.29, 10.206], [-4.725, -1.197, 11.708], [-16.884, -1.051, 11.711], [-7.478, 1.303, 11.77], [-19.62, 1.009, 11.761], [-2.17, 0.648, 11.723], [-14.428, 0.986, 11.645], [-10.114, -0.589, 11.814], [-22.212, -1.074, 11.726], [-4.868, 3.099, 11.572], [-15.69, -2.405, 11.5], [-8.667, 2.683, 11.685], [-19.432, -3.249, 11.66], [-1.029, 4.036, 11.644], [-11.937, -1.273, 11.686], [-12.629, 1.591, 11.64], [-23.394, -4.366, 11.678], [-8.098, -0.431, 11.753], [-20.188, -0.762, 11.729], [-4.157, 0.564, 11.576], [-16.386, 0.721, 11.592], [-11.789, 1.98, 13.225], [-22.422, -4.289, 13.239], [-1.99, 3.758, 13.17], [-13.015, -1.356, 13.168], [-8.914, 3.904, 13.104], [-19.639, -2.093, 13.124], [-4.622, 1.855, 12.961], [-15.556, -3.523, 12.969], [-10.324, 0.824, 13.134], [-22.374, 0.129, 13.182], [-2.144, -0.794, 13.081], [-14.521, -0.238, 13.11], [-6.457, 1.682, 13.259], [-18.464, 1.087, 13.203], [-5.699, -1.0, 13.226], [-17.664, -1.705, 13.227], [-2.722, 1.971, 13.098], [-15.063, 2.504, 13.11], [-9.618, -1.929, 13.146], [-21.627, -2.571, 13.11], [-3.815, 4.482, 15.198], [-4.465, 7.169, 15.224], [-6.518, 5.01, 15.228], [-8.499, 3.146, 15.408], [-7.282, 7.877, 15.261], [-9.113, 5.902, 15.341], [-11.088, 3.992, 15.293], [-13.012, 2.002, 15.347], [-11.68, 6.645, 15.252], [-13.716, 4.793, 15.4], [-15.604, 2.741, 15.24], [-17.799, 0.933, 15.262], [-16.289, 5.643, 15.198], [-18.419, 3.814, 15.224], [-20.357, 1.838, 15.336], [-22.245, -0.168, 15.261], [-21.017, 4.575, 15.392], [-22.98, 2.793, 15.291], [-1.882, 6.333, 15.346], [-2.557, 9.134, 15.397], [-2.313, 4.669, 17.444], [-2.981, 7.523, 17.465], [-4.934, 5.566, 17.346], [-6.849, 3.555, 17.437], [-5.633, 8.383, 17.329], [-7.533, 6.33, 17.424], [-9.559, 4.402, 17.455], [-11.468, 2.37, 17.428], [-10.232, 7.146, 17.45], [-12.142, 5.222, 17.45], [-14.148, 3.257, 17.467], [-16.104, 1.226, 17.35], [-14.845, 6.051, 17.441], [-16.765, 4.077, 17.33], [-18.73, 2.193, 17.417], [-20.75, 0.221, 17.446], [-19.394, 4.959, 17.438], [-21.41, 2.968, 17.456], [-23.351, 1.05, 17.422], [-24.024, 3.922, 17.452], [-0.714, 5.059, 19.568], [-1.398, 7.874, 19.568], [-3.36, 5.904, 19.568], [-5.321, 3.933, 19.568], [-4.044, 8.719, 19.568], [-6.005, 6.748, 19.568], [-7.967, 4.777, 19.568], [-9.929, 2.807, 19.568], [-8.651, 7.593, 19.568], [-10.613, 5.622, 19.568], [-12.574, 3.651, 19.568], [-14.536, 1.681, 19.568], [-13.258, 6.466, 19.568], [-15.22, 4.496, 19.568], [-17.182, 2.525, 19.568], [-19.143, 0.555, 19.568], [-17.866, 5.34, 19.568], [-19.827, 3.37, 19.568], [-21.789, 1.399, 19.568], [-22.473, 4.214, 19.568], [-3.786, 4.308, 21.782], [-4.47, 7.123, 21.782], [-6.431, 5.153, 21.782], [-8.393, 3.182, 21.782], [-7.115, 7.968, 21.782], [-9.077, 5.997, 21.782], [-11.039, 4.027, 21.782], [-13.0, 2.056, 21.782], [-11.722, 6.842, 21.782], [-13.684, 4.871, 21.782], [-15.646, 2.901, 21.782], [-17.608, 0.93, 21.782], [-16.33, 5.716, 21.782], [-18.292, 3.745, 21.782], [-20.253, 1.774, 21.782], [-22.215, -0.196, 21.782], [-20.937, 4.59, 21.782], [-22.899, 2.619, 21.782], [-1.824, 6.279, 21.782], [-2.508, 9.094, 21.782]]}, "run_times": ["search of a film's placings with PET-MAD (200 atoms): 200 s on 16 vCPUs (AMD EPYC).", "r²SCAN+rVV10 relaxation of a slab, 5 runs (80 to 200 atoms): 39 to 645 s each on 16 vCPUs (AMD EPYC, Intel Xeon).", "r²SCAN+rVV10 levels of a slab (200 atoms): 127 s on 16 vCPUs (AMD EPYC)."]}